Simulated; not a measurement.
{"material": "amorphous SiO₂/largely crystalline HfO₂ with an oxide layer of 50% La and 50% Sm", "family": "dipole layers between amorphous silica and largely crystalline hafnia", "design": {"dopant": "La", "codopant": "Sm", "share": 50}, "added_cations_1e14_per_cm2": {"La": 3.63, "Sm": 3.63}, "method": "Learned potentials made this structure. NEP89 quenched the two films, and PET-MAD relaxed them, and then, with every mass set to 25 u, melted the middle of the stack at 5000 K, held it at 3200 K for 4.5 ps, cooled it to 1400 K in 9 ps and then to 100 K, and relaxed it. r²SCAN in our DFT code at 500 eV (PAW, Γ point, dipole correction) then relaxed it for up to 12 steps, towards 0.12 eV/Å. Atoms tagged 0 stayed where the potentials put them, and those tagged 2 moved as one body. The undoped stacks' and crystalline oxides' values were calculated beforehand in our DFT code, with the same PAW files. A threshold shift is the vacuum step of a blank, which is the same stack with a layer of HfO₂, less this stack's. The learned potential is poor for open 4f shells, so it melted Y in place of Sm, and only the DFT relaxation tells the two apart. There Sm is trivalent, with its 4f electrons held in the core, so their levels are left out of the gap.", "check_against_measurements": "This method missed its check: for six elements, differences between mean shifts were 0.32 V off, where 0.25 was allowed and predicting no change gives 0.44. That supports a large change's direction, and not its size. The other quantities are unchecked. No measured shift was compared for Sm.", "limits": "There is no silicon channel, gate metal or fixed charge, and the layer was put at the interface by hand. The potentials have no explicit long-range electrostatics. PET-MAD's energies favour large dipoles more than r²SCAN's do, so it probably exaggerates differences between layers. The slab's free faces can set its gap. The melt's height is fixed by an assumed volume for each oxide, which the added thickness mostly repeats.", "note": "This is one small glass. Its step scatters from glass to glass by 0.6 to 1.2 V, depending on the layer, so only the mean of many is a prediction. A state's shares are as our DFT code divides it among the atoms, and another division would give other shares.", "caution": "Some of these results are doubtful; see the notes after them.", "zero_of_the_shifts": "The blank only adds HfO₂ to HfO₂, which should shift nothing, yet its vacuum step lies 0.26 ± 0.05 V from that of the stack with no layer, for an unknown cause. So the zero of these shifts is unsure by about that much, and those from the blank were mostly more negative than the measured ones.", "threshold_shift_of_all_cells_V": {"mean": -0.546, "standard_error": 0.072, "cells": 128, "mean_from_the_stack_with_no_layer": -0.282}, "r2SCAN": {"vacuum_step_hafnia_less_silica_eV": -2.739, "slab_gap_eV": 3.091, "highest_filled_state_shares": {"O": 0.93, "Si": 0.03, "Hf": 0.0, "La": 0.03, "Sm": 0.0}, "lowest_empty_state_shares": {"O": 0.39, "Si": 0.0, "Hf": 0.61, "La": 0.0, "Sm": 0.0}, "threshold_shift_V": 1.972, "largest_force_left_eV_per_angstrom": 0.119, "dopants": {"La": {"effective_coordination_number": 5.71, "oxygen_bond_angstrom": 2.433, "share_of_its_oxygens_on_Si": 0.59, "share_of_its_oxygens_on_Hf": 0.36}, "Sm": {"effective_coordination_number": 4.69, "oxygen_bond_angstrom": 2.305, "share_of_its_oxygens_on_Si": 0.47, "share_of_its_oxygens_on_Hf": 0.47}}, "Si_O_Si_bridges": 41, "oxygens_on_one_Si": 14, "O_O_bonds": 0}, "structure_from_the_learned_potentials": {"cell_angstrom": [10.5, 10.5, 30.0], "elements": "O Si Si O O Si Si O O Si O O O O O O Si Si O O O O O Si O O O O O Si O O Si Si Si O O O O O Si O Si O O Si O Si O O O O O O Si Si Si O Si O Si O O O O O Si Si Si O O O O O Hf O O O O O Hf O Hf O Hf O O O O Hf O O O O O Hf O Hf Hf O Hf O O Hf Hf O O O O Hf O O Hf O O Hf Hf O Hf Hf O Hf Hf O O O Hf O O O O Hf O Hf O O Hf Hf O O O O O O O O La La O O La O La O Sm Sm O O O O Sm O O Sm", "tags": "10001001011011011111001100001111101001110010110010011001110010110010011122221221212122121122222112222121121211221221121211111121211221122211111111111111111111111111", "positions_angstrom": [[3.291, 4.206, 10.03], [0.858, 0.258, 6.875], [0.683, 7.931, 6.527], [0.767, 7.976, 8.157], [0.177, 2.216, 14.287], [5.648, 7.048, 6.782], [1.409, 3.101, 6.94], [6.796, 5.315, 11.642], [6.904, 7.275, 5.729], [10.034, 10.258, 16.656], [0.387, 8.083, 12.215], [8.52, 2.298, 8.402], [4.608, 0.807, 10.901], [6.999, 8.711, 14.496], [2.857, 6.079, 8.247], [1.713, 0.165, 14.109], [2.356, 6.914, 14.348], [6.083, 0.254, 10.847], [9.31, 5.645, 12.251], [2.046, 8.95, 10.43], [10.346, 3.455, 6.682], [1.143, 9.414, 5.993], [5.823, 4.62, 14.698], [9.797, 9.199, 11.746], [4.306, 6.373, 6.126], [8.108, 4.556, 7.181], [7.948, 8.412, 7.814], [8.141, 2.042, 5.929], [6.407, 10.173, 12.356], [7.812, 2.714, 9.822], [10.051, 0.116, 12.531], [3.7, 6.098, 14.879], [5.44, 6.142, 11.738], [8.178, 8.204, 6.193], [6.927, 8.718, 12.871], [1.36, 10.481, 8.398], [1.685, 6.778, 5.999], [0.662, 4.335, 10.431], [6.353, 9.51, 9.807], [2.13, 6.446, 10.808], [8.206, 0.493, 6.483], [6.148, 6.028, 7.93], [0.154, 0.61, 13.984], [6.993, 0.261, 7.578], [1.136, 5.844, 14.162], [1.869, 7.814, 11.607], [1.627, 2.932, 8.527], [8.802, 3.104, 7.006], [10.024, 9.398, 10.131], [5.395, 8.51, 7.511], [6.852, 3.969, 9.432], [8.667, 3.503, 10.984], [4.678, 6.429, 10.322], [9.749, 0.4, 6.997], [2.838, 5.842, 6.653], [1.869, 3.366, 10.059], [8.324, 5.163, 11.113], [5.86, 7.542, 12.476], [6.639, 9.308, 8.246], [1.596, 1.596, 6.307], [4.324, 4.712, 14.131], [2.412, 4.269, 6.367], [8.369, 8.551, 12.142], [7.163, 1.416, 10.48], [9.667, 7.594, 6.004], [8.064, 9.692, 5.488], [3.252, 5.798, 9.811], [0.899, 9.18, 9.248], [7.376, 5.182, 8.498], [8.371, 5.879, 9.605], [3.31, 3.458, 14.318], [1.949, 2.319, 11.301], [4.598, 6.628, 22.701], [4.268, 8.377, 24.512], [3.12, 10.128, 24.086], [7.077, 4.878, 24.465], [3.327, 4.839, 20.709], [9.522, 8.381, 24.509], [7.12, 10.131, 22.506], [8.413, 1.216, 20.371], [0.456, 1.378, 22.979], [3.396, 3.322, 18.67], [5.713, 4.877, 22.987], [8.401, 8.685, 20.132], [3.123, 3.127, 24.083], [1.825, 4.883, 24.462], [4.34, 10.49, 14.54], [7.126, 6.622, 22.504], [5.974, 2.868, 18.766], [7.035, 10.195, 20.409], [4.596, 3.128, 22.693], [4.594, 10.131, 22.701], [9.847, 6.631, 22.696], [1.824, 1.378, 24.452], [9.521, 4.883, 24.512], [2.071, 10.1, 20.366], [0.74, 8.245, 20.873], [8.376, 6.628, 24.089], [5.711, 1.38, 22.99], [9.519, 1.374, 24.507], [8.374, 3.129, 24.094], [3.249, 8.414, 20.533], [1.87, 3.132, 22.499], [2.149, 3.142, 20.392], [4.739, 4.798, 19.024], [7.126, 3.128, 22.507], [3.209, 1.359, 20.36], [9.846, 3.132, 22.703], [0.714, 1.474, 20.874], [9.99, 1.452, 19.153], [9.84, 10.128, 22.691], [7.08, 8.378, 24.457], [10.302, 4.83, 18.824], [1.87, 10.125, 22.498], [1.875, 6.628, 22.499], [7.201, 2.951, 20.33], [7.252, 6.876, 20.267], [4.265, 1.382, 24.511], [4.633, 8.459, 18.857], [3.123, 6.627, 24.087], [8.998, 0.584, 17.603], [4.389, 1.38, 18.66], [2.279, 6.611, 20.398], [3.211, 10.01, 18.603], [3.714, 1.412, 16.831], [3.727, 6.579, 18.863], [0.461, 4.882, 22.984], [1.82, 7.889, 15.521], [1.827, 8.38, 24.456], [6.302, 4.923, 20.552], [0.731, 4.794, 20.711], [8.374, 10.127, 24.088], [7.077, 1.382, 24.466], [10.108, 8.168, 19.166], [5.909, 8.438, 20.826], [4.267, 4.874, 24.506], [0.46, 8.382, 22.981], [5.709, 8.379, 22.987], [5.438, 4.983, 17.237], [5.933, 1.405, 20.912], [0.846, 2.944, 18.732], [8.784, 3.421, 19.092], [0.953, 6.656, 18.816], [6.305, 7.181, 18.603], [9.964, 8.64, 17.119], [0.396, 10.083, 19.212], [6.069, 6.838, 15.911], [3.451, 1.255, 12.763], [0.304, 4.806, 16.895], [2.772, 7.739, 12.973], [1.848, 2.837, 16.249], [9.696, 10.281, 15.067], [0.366, 4.048, 12.573], [0.965, 0.559, 16.8], [6.098, 10.431, 15.645], [7.025, 3.751, 16.359], [5.854, 10.305, 18.777], [4.39, 5.221, 12.583], [8.956, 6.306, 19.355], [6.856, 1.828, 15.755], [10.216, 6.599, 15.762], [4.77, 8.709, 16.809], [8.192, 5.831, 16.024], [2.84, 9.874, 15.985]]}, "structure_after_r2SCAN": {"cell_angstrom": [10.5, 10.5, 30.0], "elements": "O Si Si O O Si Si O O Si O O O O O O Si Si O O O O O Si O O O O O Si O O Si Si Si O O O O O Si O Si O O Si O Si O O O O O O Si Si Si O Si O Si O O O O O Si Si Si O O O O O Hf O O O O O Hf O Hf O Hf O O O O Hf O O O O O Hf O Hf Hf O Hf O O Hf Hf O O O O Hf O O Hf O O Hf Hf O Hf Hf O Hf Hf O O O Hf O O O O Hf O Hf O O Hf Hf O O O O O O O O La La O O La O La O Sm Sm O O O O Sm O O Sm", "tags": "10001001011011011111001100001111101001110010110010011001110010110010011122221221212122121122222112222121121211221221121211111121211221122211111111111111111111111111", "positions_angstrom": [[3.255, 4.263, 10.05], [0.858, 0.258, 6.875], [0.683, 7.931, 6.527], [0.767, 7.976, 8.157], [-0.112, 2.241, 14.061], [5.648, 7.048, 6.782], [1.409, 3.101, 6.94], [6.623, 5.331, 11.614], [6.904, 7.275, 5.729], [9.64, 10.283, 16.272], [0.258, 8.107, 12.183], [8.52, 2.298, 8.402], [4.657, 0.918, 10.735], [7.005, 8.685, 14.405], [2.857, 6.079, 8.247], [1.527, 0.29, 13.855], [2.153, 6.843, 14.219], [6.104, 0.304, 10.787], [9.056, 5.684, 12.466], [1.988, 9.019, 10.476], [10.346, 3.455, 6.682], [1.143, 9.414, 5.993], [5.629, 4.623, 14.394], [9.676, 9.194, 11.593], [4.306, 6.373, 6.126], [8.108, 4.556, 7.181], [7.948, 8.412, 7.814], [8.141, 2.042, 5.929], [6.319, 10.207, 12.314], [7.828, 2.736, 9.826], [9.908, 0.183, 12.219], [3.454, 6.006, 14.784], [5.301, 6.214, 11.672], [8.178, 8.204, 6.193], [6.841, 8.748, 12.793], [1.36, 10.481, 8.398], [1.685, 6.778, 5.999], [0.61, 4.376, 10.32], [6.377, 9.518, 9.81], [2.023, 6.508, 10.747], [8.206, 0.493, 6.483], [6.148, 6.028, 7.93], [-0.037, 0.664, 13.68], [6.993, 0.261, 7.578], [1.058, 5.73, 13.81], [1.768, 7.842, 11.592], [1.627, 2.932, 8.527], [8.802, 3.104, 7.006], [9.952, 9.314, 10.003], [5.395, 8.51, 7.511], [6.852, 3.969, 9.432], [8.61, 3.581, 11.031], [4.595, 6.555, 10.254], [9.749, 0.4, 6.997], [2.838, 5.842, 6.653], [1.852, 3.41, 10.024], [8.176, 5.223, 11.192], [5.745, 7.575, 12.468], [6.639, 9.308, 8.246], [1.596, 1.596, 6.307], [4.11, 4.703, 13.922], [2.412, 4.269, 6.367], [8.257, 8.541, 12.017], [7.254, 1.417, 10.509], [9.667, 7.594, 6.004], [8.064, 9.692, 5.488], [3.186, 5.852, 9.804], [0.899, 9.18, 9.248], [7.376, 5.182, 8.498], [8.304, 5.908, 9.674], [3.117, 3.43, 14.03], [1.874, 2.361, 11.262], [4.226, 6.675, 22.222], [3.896, 8.424, 24.033], [2.747, 10.174, 23.607], [6.705, 4.925, 23.987], [2.949, 4.904, 20.313], [9.149, 8.427, 24.03], [6.747, 10.178, 22.027], [8.078, 1.254, 19.834], [0.084, 1.425, 22.5], [3.108, 3.375, 18.309], [5.34, 4.924, 22.508], [8.013, 8.703, 19.624], [2.75, 3.174, 23.604], [1.452, 4.93, 23.983], [4.19, 10.369, 14.347], [6.753, 6.669, 22.025], [5.697, 2.836, 18.287], [6.714, 10.246, 19.91], [4.223, 3.175, 22.214], [4.222, 10.177, 22.222], [9.475, 6.678, 22.217], [1.451, 1.425, 23.973], [9.148, 4.93, 24.033], [1.685, 10.127, 19.909], [0.342, 8.259, 20.409], [8.003, 6.675, 23.61], [5.338, 1.427, 22.512], [9.146, 1.42, 24.028], [8.002, 3.176, 23.615], [2.848, 8.434, 20.134], [1.498, 3.179, 22.021], [1.776, 3.223, 19.932], [4.406, 4.92, 18.622], [6.754, 3.175, 22.029], [2.803, 1.401, 19.953], [9.474, 3.179, 22.225], [0.304, 1.554, 20.376], [9.687, 1.492, 18.594], [9.468, 10.175, 22.212], [6.707, 8.424, 23.979], [9.936, 4.898, 18.204], [1.498, 10.172, 22.02], [1.502, 6.674, 22.02], [6.891, 2.977, 19.834], [6.93, 6.9, 19.846], [3.892, 1.429, 24.033], [4.258, 8.448, 18.505], [2.75, 6.674, 23.608], [8.496, 0.553, 17.152], [4.057, 1.442, 18.315], [1.856, 6.627, 19.939], [2.878, 10.041, 18.222], [3.399, 1.46, 16.498], [3.299, 6.612, 18.435], [0.089, 4.929, 22.506], [1.43, 7.799, 15.28], [1.455, 8.427, 23.977], [5.963, 4.93, 20.136], [0.346, 4.849, 20.232], [8.002, 10.174, 23.609], [6.704, 1.429, 23.988], [9.729, 8.16, 18.67], [5.552, 8.501, 20.365], [3.895, 4.92, 24.028], [0.088, 8.428, 22.502], [5.336, 8.426, 22.508], [5.08, 4.938, 16.854], [5.571, 1.44, 20.425], [0.513, 3.05, 18.241], [8.421, 3.452, 18.515], [0.581, 6.676, 18.329], [5.854, 7.044, 18.261], [9.58, 8.682, 16.694], [-0.011, 10.092, 18.805], [5.774, 6.828, 15.58], [3.479, 1.232, 12.618], [-0.083, 4.83, 16.308], [2.67, 7.768, 12.943], [1.552, 2.919, 15.878], [9.475, 10.276, 14.665], [0.26, 3.956, 12.408], [0.478, 0.711, 16.571], [5.986, 10.458, 15.57], [6.837, 3.693, 16.123], [5.551, 10.334, 18.27], [4.157, 5.345, 12.431], [8.587, 6.319, 18.908], [6.588, 1.883, 15.124], [9.666, 6.658, 14.818], [4.39, 8.589, 16.513], [7.862, 5.828, 15.763], [2.535, 9.83, 15.726]]}, "notes_on_the_results": {"known_limit": "Where our DFT code holds a lanthanide's 4f shell in the core, it uses pslibrary's PAW files with an added f projector. That projector was set by agreement with VASP, so a repeat in VASP isn't wholly independent. "}, "run_times": ["melt and quench of 2 cells with the learned potential PET-MAD, 64 runs (164 atoms): 2,513 to 6,662 s each on 4 vCPUs (AMD EPYC, Intel Xeon).", "r²SCAN relaxation in our DFT code, 128 runs (164 atoms): 166 to 1,082 s each on 16 vCPUs (AMD EPYC, Intel Xeon).", "HSE06 single point in our DFT code, 4 runs (164 atoms): 564 to 1,004 s each on 16 vCPUs (AMD EPYC, Intel Xeon)."]}